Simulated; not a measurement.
{"formula": "RbGaSn2F8", "space_group": "P-1", "property": "electric field gradients and quadrupole couplings", "method": {"name": "r²SCAN+rVV10", "program": "dft", "known_error": "In our tests on 74 crystals, 83 quadrupole couplings of various elements lay typically 10% from the measured ones, and within 25% four times in five, though small ones can be far off."}, "notes": ["The gradients are for atoms at rest. Vzz is the tensor's principal value of largest size. A coupling is the size of eQVzz/h, for the isotope's tabulated quadrupole moment Q (Stone, IAEA, INDC(NDS)-0833, 2021). A site's number counts its element's sites in the structure's order.", "Spin–orbit coupling is left out, which can move the gradients at and beside Sn. In our tests it moved some heavy elements' by next to nothing, and Bi's in Bi₂Se₃ by over half.", "The remaining notes are on the crystal's structure and ground state.", "The gap of a halide in r²SCAN+rVV10 is typically 25 to 35% too narrow, by our tests."], "caution": "Some of these results are doubtful; see the notes after them.", "structure": {"cell": {"a": 4.906, "b": 6.407, "c": 6.647, "alpha": 107.01, "beta": 102.89, "gamma": 97.21}, "sites": [["Rb", "1a", 0, 0, 0], ["Ga", "1f", 0.5, 0, 0.5], ["Sn", "2i", 0.7429, 0.5549, 0.2586], ["F", "2i", 0.3859, 0.2441, 0.4272], ["F", "2i", 0.1223, 0.8373, 0.3652], ["F", "2i", 0.412, 0.1336, 0.7686], ["F", "2i", 0.2773, 0.4429, 0.0721]], "relaxed_in": "r²SCAN+rVV10", "starting_structure": "a calculated one from the Alexandria database"}, "values": {"sites": {"Rb": {"Vzz_1e21_V_per_m2": 7.2, "asymmetry": 0.37, "isotope": "87Rb", "quadrupole_coupling_size_MHz": 23.2, "highest_NQR_line_MHz": 11.9}, "Ga": {"Vzz_1e21_V_per_m2": 2.52, "asymmetry": 0.78, "Vzz_axis": "at 68° to its shortest bond (to F)", "isotope": "69Ga", "quadrupole_coupling_size_MHz": 10.4, "highest_NQR_line_MHz": 5.72}, "Sn": {"Vzz_1e21_V_per_m2": -15.0, "asymmetry": 0.21}, "F1": {"Vzz_1e21_V_per_m2": 7.34, "asymmetry": 0.77}, "F2": {"Vzz_1e21_V_per_m2": 12.2, "asymmetry": 0.19}, "F3": {"Vzz_1e21_V_per_m2": -8.13, "asymmetry": 0.79}, "F4": {"Vzz_1e21_V_per_m2": -5.95, "asymmetry": 0.9}}}, "ground_state": {"method": "r²SCAN+rVV10", "program": "dft", "energy_above_hull_meV_per_atom": 19, "magnetic_order": "none"}, "notes_on_the_results": {"notes": ["By Löwdin's projections, Ga's p orbital along the axis of Vzz holds 0.37 electrons, and the two across it 0.39 each on average. These counts move charge from anions to cations, so they compare only between sites with like neighbours, and to about 0.03 electron. In our tests an imbalance of under 0.2 electron followed the gradient poorly.", "Where the asymmetry is near 1, Vzz's sign and axis say little.", "The remaining notes are on the crystal's structure and ground state.", "The crystal's strongest bonds, judged by their lengths, formed layers before its relaxation, and now form a three-dimensional network."]}, "run_times": {"this_property": ["r²SCAN+rVV10 single point with electric field gradients (12 atoms, 200 k-points): 13 s on 16 vCPUs (Intel Xeon).", "r²SCAN+rVV10 single point (12 atoms, 200 k-points): 16 s on 16 vCPUs (Intel Xeon).", "Together these used 7.7 vCPU-minutes."]}}